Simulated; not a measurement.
{"step": "Al(CH3CH(CH2)CH3)2* + RuF5* → Al(CH3CH(CH2)CH3)2F* + RuF4*", "abbreviations": {"CH3CH(CH2)CH3": "isobutyl, C4H9"}, "face": "RuAl(110)", "about": "Part of a network of reactions for the thermal atomic layer deposition of RuAl on itself. The slab was cut from the crystal at rev-vdW-DF2's lattice (a = 2.993 Å), and is 6.3 Å thick, with its lowest 50% of atoms held and Al and Ru outermost. In rev-vdW-DF2 its surface energy is 42% above that of the lowest face that was tried, (100), at chemical potentials midway between those of the film's equilibria with its two neighbouring solids. In rev-vdW-DF2's tests of this slab with Cl, CO and an adatom, a finer k-mesh than the energies' moved an energy of adsorption by up to 0.007 eV (0.4%), a wider cell (where the site was the same) by 0.01 eV (0.6%), and more held layers by 0.05 eV (2.7%), where the percentages are of those energies' mean size. The clean slab has no moment in rev-vdW-DF2, but r²SCAN+rVV10 has a magnetic state that is 1 meV an atom lower, which isn't used.", "method": "Plane-wave PAW DFT in our DFT code. rev-vdW-DF2 made the structures and vibrations, from starts that learned potentials proposed, and r²SCAN+rVV10, optB88-vdW and RPBE are single points on those structures. optB88-vdW is close kin to rev-vdW-DF2, so their agreement shows little, and RPBE has no dispersion, so it binds large fragments too weakly. A star marks what is adsorbed. Each fragment is alone in its cell on a clean face, where a film that grows is crowded and rough. Energies are electronic, with no zero-point energy unless they say so. The slab is Al56Ru56, with its lowest 56 atoms held, in a cell of 1.77 nm² by 25 Å, with a dipole correction. Its k-mesh is 2×2 shifted for structures and 3×3 shifted for energies, which are extrapolated from a Gaussian smearing of 0.2 eV. Each energy had a search for lower electronic states. rev-vdW-DF2's also tested for a magnet, and the other methods have spin only where it found one. Wavenumbers are with the slab held still, so by the reduced mass the stretch of a bond to one of its atoms is too low, by up to about half where that atom is much the lighter. Reactants and products are each at their lowest found, and apart, from runs that aren't among those timed here. For a metal complex that any cycle doses, a whole silane, H2, O2, O3 and N2O, that is only among the forms in which it lands from the gas. Atoms count as bonded within 1.22 times the sum of their covalent radii plus 0.1 Å, and hollows of different stacking aren't told apart.", "search": "The learned potential PET-MAD began 18 scans and 40 guesses with the bonds half made, and refined the lowest, which it also tried at 24 other places. Another learned potential climbed from 32 copies of the lowest tops. DFT tried 4 of the lowest paths, and a lower one may exist. Moves between sites and conformers are taken to be faster than the step. One calculator jumped between all these structures, which is the likely cause of any warning on its trajectory's energy.", "known_errors": ["Against 15 barriers of small molecules on Ru, Rh, Ir and NiAl, derived from measurements (three are those of functionals that match molecular beams, one of them RPBE), the mean absolute error was 0.41 eV (46% of the mean size) in rev-vdW-DF2, 0.50 (55%) in r²SCAN+rVV10, 0.35 (39%) in optB88-vdW and 0.16 (18%) in RPBE. On average rev-vdW-DF2 put the 7 from the gas 0.56 eV (77%) too low, the 5 splittings on the surface 0.29 eV (31%) too low and the 3 recombinations 0.28 eV (22%) too high. In rev-vdW-DF2, 29 differences between them of over 0.2 eV (0.87 on average) were 58% off, and 86% had the right sign. So rev-vdW-DF2 missed our pass mark (0.2 eV and 25%, with differences under 50% off and 85% right in sign). RPBE met it. Trends between faces are barely tested. No measured case had a halogen, a precursor or a large ligand, or was on Mo or a silicide.", "In all 26 whole reactions that were checked against tabulated enthalpies (of metal halides, carbonyls and RuO₄), all four methods put the way from the gaseous precursor to the film too far uphill, by a mean 1.6 to 1.9 eV a molecule (47% to 57% of the mean size). Their spread doesn't show this error, and how it's shared among the steps is unknown.", "A random 162 steps were searched again on PET-MAD alone, about three times as hard and from another seed. In rev-vdW-DF2 its top was over 0.1 eV lower (about 14% of a typical barrier) in 24, and that much higher in 11. Only 10 of the lower ones were converged saddles that lead to the products, and those were at most 0.5 eV lower.", "As a test of the program alone, VASP made r²SCAN+rVV10 single points on the same structures for 1099 steps of smaller fragments without spin. Its barriers differed from our DFT code's by a mean 0.004 eV (0.6% of their mean size), and by at most 0.03."], "outcome": "The top is a saddle that was converged on DFT's forces, with a negative curvature along its mode. DFT relaxations from its two sides gave the structures before and after it. Those could stop at 0.05 eV/Å, so either may be a shelf and no true minimum.", "top_above_the_reactants_eV": {"rev-vdW-DF2": 0.29, "r²SCAN+rVV10": 0.36, "optB88-vdW": 0.17, "RPBE": 0.26, "range": "0.19 eV, 70% of their mean size (0.19 eV without RPBE)"}, "reaction_energy_eV": {"rev-vdW-DF2": -1.58, "r²SCAN+rVV10": -1.53, "optB88-vdW": -1.64, "RPBE": -1.42, "range": "0.22 eV, 14% of their mean size (0.11 eV without RPBE)", "signs": "agree"}, "rates": {"about": "By transition-state theory, at kT/h over the highest in free energy of the top and the two sides, with no tunnelling, diffusion or count of equivalent paths. Where two fragments meet, a constant is per site, and is to be multiplied by both coverages. The adsorbate's atoms vibrate harmonically on a rigid slab, with imaginary modes and those under 50 cm⁻¹ raised to that, which understates the entropy of what is loosely bound.", "°C": [200, 300, 400], "forward": {"rev-vdW-DF2_zero_point_change_to_the_top_eV": -0.03, "rev-vdW-DF2_prefactor_over_the_top_at_300_°C_per_s": "9.0e+12", "log10_rate_constant_per_s": {"rev-vdW-DF2": [10.2, 10.7, 11.1], "r²SCAN+rVV10": [9.4, 10.1, 10.5], "optB88-vdW": [11.4, 11.7, 12.0], "RPBE": [10.6, 11.0, 11.3], "range": [2.0, 1.6, 1.5], "range_without_RPBE": [2.0, 1.6, 1.5]}}, "backward": {"rev-vdW-DF2_zero_point_change_to_the_top_eV": -0.01, "rev-vdW-DF2_prefactor_over_the_top_at_300_°C_per_s": "1.3e+13", "log10_rate_constant_per_s": {"rev-vdW-DF2": [-6.7, -3.2, -0.7], "r²SCAN+rVV10": [-7.0, -3.4, -0.9], "optB88-vdW": [-6.1, -2.7, -0.3], "RPBE": [-4.6, -1.5, 0.7], "range": [2.4, 1.9, 1.6], "range_without_RPBE": [0.9, 0.7, 0.6]}}}, "in_rev-vdW-DF2": {"apart": {"Al(CH3CH(CH2)CH3)2*": "Al to 2 Al and 2 Ru; C to 1 Ru", "RuF5*": "Ru to 2 Al and 1 Ru; F to 1 Al (×4)", "Al(CH3CH(CH2)CH3)2F*": "Al to 1 Al and 2 Ru; C to 1 Ru; H to 1 Ru", "RuF4*": "Ru to 4 Al and 1 Ru; F to 1 Al (×4)"}, "along_the_path": {"before": {"eV_against_the_top_on_the_structures_mesh": -0.45, "parting_Ru28–F32_Å": 2.15, "forming_Al1–F32_Å": 4.13, "bonded": "Al to 1 Al and 2 Ru; C to 1 Ru; Ru to 2 Al and 1 Ru; F to 1 Al (×4)"}, "top": {"eV_against_the_top_on_the_structures_mesh": 0.0, "parting_Ru28–F32_Å": 2.33, "forming_Al1–F32_Å": 2.53, "bonded": "Al to 2 Al and 1 Ru; Ru to 2 Al and 1 Ru; F to 1 Al (×4)"}, "after": {"eV_against_the_top_on_the_structures_mesh": -0.67, "parting_Ru28–F32_Å": 3.61, "forming_Al1–F32_Å": 1.86, "bonded": "Al to 2 Al and 1 Ru; H to 1 Ru; Ru to 1 Al and 1 Ru; F to 1 Al (×4)"}}, "at_the_top": {"bonds_to_the_slab_Å": {"Al1–Ru(s)": [2.54], "Al1–Al(s)": [2.93, 3.0], "Ru28–Ru(s)": [2.27], "Ru28–Al(s)": [3.14, 3.15], "F29–Al(s)": [1.85], "F31–Al(s)": [1.83], "F32–Al(s)": [1.83], "F33–Al(s)": [1.87]}, "own_bonds_Å": {"Al1–C2": 2.01, "C2–C5": 1.54, "C5–C7": 1.53, "C5–C11": 1.53, "Al1–C15": 2.01, "C15–C18": 1.53, "C18–H19": 1.15, "C18–C20": 1.53, "C18–C24": 1.52, "Ru28–F29": 2.09, "Ru28–F30": 1.94, "Ru28–F31": 2.15, "Ru28–F32": 2.33, "Ru28–F33": 2.08}, "bader_charge_e": -1.8, "bader_charges_e": {"Al1": 2.02, "C2": -0.64, "C5": 0.09, "C7": 0.02, "C11": 0.02, "C15": -0.67, "C18": 0.07, "C20": 0.03, "C24": 0.02, "Ru28": 1.3, "F29": -0.79, "F30": -0.58, "F31": -0.8, "F32": -0.86, "F33": -0.78}, "work_function_eV": {"clean": 4.91, "with_it": 5.09}, "d_band_centre_of_the_bonded_atoms_when_clean_eV": -0.83, "largest_move_of_a_slab_atom_Å": 0.32, "wavenumbers_cm-1": "122i 25 37 48 55 72 75 77 88 102 107 107 116 125 134 147 153 172 180 190 199 208 231 255 262 286 287 313 320 330 332 342 368 369 382 392 394 399 423 474 529 532 583 596 664 786 803 867 899 927 937 946 947 971 987 1001 1044 1097 1129 1134 1158 1164 1171 1200 1244 1277 1306 1318 1341 1356 1360 1363 1365 1385 1418 1422 1431 1436 1440 1447 1452 2327 2710 2862 2865 2880 2894 2907 2928 2930 2942 2947 2958 2988 2992 2994 3005 3005 3011", "structure_Å": "Al1 0.00 0.00 2.34; C2 -1.59 0.31 3.53; H3 -2.50 0.23 2.91; H4 -1.55 -0.61 4.15; C5 -1.67 1.56 4.43; H6 -2.58 1.45 5.04; C7 -0.48 1.66 5.39; H8 -0.63 2.49 6.11; H9 0.46 1.86 4.85; H10 -0.35 0.73 5.97; C11 -1.81 2.85 3.62; H12 -1.95 3.72 4.27; H13 -0.89 3.03 3.02; H14 -2.66 2.80 2.92; C15 1.77 -0.21 3.27; H16 2.18 0.83 3.30; H17 1.45 -0.42 4.30; C18 2.91 -1.18 2.97; H19 3.33 -0.94 1.93; C20 4.09 -1.01 3.93; H21 3.78 -1.23 4.96; H22 4.92 -1.68 3.67; H23 4.47 0.03 3.91; C24 2.42 -2.63 2.94; H25 1.80 -2.87 3.82; H26 3.25 -3.35 2.88; H27 1.75 -2.79 2.06; Ru28 -0.90 -4.72 1.99; F29 -2.91 -4.12 2.00; F30 -0.53 -4.27 3.84; F31 1.15 -5.36 2.00; F32 -0.69 -2.40 1.94; F33 -1.16 -6.78 1.98; Al(s) -0.79 -1.92 0.17; Al(s) 1.65 -0.28 -0.06; Ru(s) -0.75 0.58 -0.02; Al(s) -0.81 -7.31 0.22; Al(s) -3.34 -3.74 0.24; Ru(s) -0.70 -4.56 -0.27; Al(s) 1.77 -5.53 0.29"}}, "notes": ["Whatever has over nine atoms other than H is in a wider cell than the rest. Each energy is taken against its own cell's clean slab."], "notes_on_the_results": {"doubts": ["RuF4* has a moment, but r²SCAN+rVV10 would make the whole slab a magnet. So that method ran without spin, and its energy includes rev-vdW-DF2's change with spin, of -0.00 eV.", "The minimum just before the top, with the reactants side by side, lies 0.16 eV below them apart, so the barrier from there is that much higher."]}, "run_times": ["a search for a fragment's poses with the learned potential PET-MAD (139 atoms): 1,523 s on 16 vCPUs (Intel Xeon).", "a search for a step's saddles with the learned potential PET-MAD (145 atoms): 3,337 s on 16 vCPUs (Intel Xeon).", "rev-vdW-DF2 search for a saddle and its ends in our DFT code, with the learned potential PET-MAD choosing the steps, 2 runs (145 atoms): 2,249 to 8,398 s each on 16 vCPUs (Intel Xeon).", "rev-vdW-DF2 relaxation of a slab in our DFT code (112 atoms): 59 s on 16 vCPUs (Intel Xeon).", "rev-vdW-DF2 single point on a slab in our DFT code, with a search for lower electronic states, 3 runs (112 to 145 atoms): 43 to 1,091 s each on 16 vCPUs (AMD EPYC, Intel Xeon).", "r²SCAN+rVV10 single point on a slab in our DFT code, with a search for lower electronic states, 2 runs (112 to 145 atoms): 177 to 819 s each on 16 vCPUs (AMD EPYC, Intel Xeon).", "optB88-vdW single point on a slab in our DFT code, with a search for lower electronic states, 2 runs (112 to 145 atoms): 133 to 302 s each on 16 vCPUs (Intel Xeon).", "RPBE single point on a slab in our DFT code, with a search for lower electronic states, 2 runs (112 to 145 atoms): 69 to 85 s each on 16 vCPUs (AMD EPYC).", "searches for saddles and their ends with a learned potential, and not DFT (145 atoms): 24 s on one shared H100.", "rev-vdW-DF2 force constants of an adsorbate by finite differences in our DFT code, 6 runs (145 atoms): 636 to 1,886 s each on 16 vCPUs (AMD EPYC, Intel Xeon)."]}